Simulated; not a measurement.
{"formula": "Li2O", "space_group": "Fm-3m", "property": "the elastic constants, and the bulk, shear and Young's moduli", "method": {"name": "small strains, starting from the crystal as relaxed in rev-vdW-DF2", "program": "VASP 6.6.1", "run_in": "rev-vdW-DF2", "as_run": ["VASP strained the relaxed crystal, in rev-vdW-DF2."], "in_general": "The cell is strained slightly along each independent direction, its atoms are relaxed, and the elastic constants are read from the stresses, in the ground state's own method and magnetic order. The moduli are Hill's means for a dense polycrystal at 0 K. They say how a perfect crystal gives at first, and nothing of when it yields or breaks. Our DFT code, VASP or ABINIT gives the forces and stresses, and our own scripts fit the constants to them. Outside our DFT code they also relax the atoms, and they correct VASP's stress for its cutoff."}, "notes": ["VASP strained the relaxed crystal, in rev-vdW-DF2."], "structure": {"cell": {"a": 4.604}, "sites": [["Li", "8c", 0.25, 0.25, 0.25], ["O", "4a", 0, 0, 0]], "relaxed_in": "rev-vdW-DF2", "starting_structure": "a measured one from the Crystallography Open Database"}, "values": {"bulk_modulus_in_GPa": 81, "shear_modulus_in_GPa": 71, "Young's_modulus_in_GPa": 166}, "notes_on_the_results": {"notes": ["Elastic constants in GPa (atoms relaxed under strains of about 1%): C₁₁ = 206, C₁₂ = 19.1, C₄₄ = 59.4.", "A polycrystal, by Hill's mean: bulk modulus 81.5 GPa, shear modulus 71.3 GPa, Young's modulus 166 GPa, Poisson's ratio 0.16."]}, "run_times": {"this_calculation": ["The learned potential PET-OMat, finite-difference Hessian to precondition DFT's relaxation, 2 runs (3 atoms): 10 s each on 4 vCPUs (AMD EPYC).", "VASP, rev-vdW-DF2 relaxation in a fixed cell for the elastic constants, 2 runs (3 atoms, 9×9×9 k-mesh, 2 steps): 21 s each on 16 vCPUs (AMD EPYC).", "Together these used 13 vCPU-minutes."]}}